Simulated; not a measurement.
{"material": "amorphous SiO₂/largely crystalline HfO₂ with an oxide layer of 50% Ac and 50% Zr", "family": "dipole layers between amorphous silica and largely crystalline hafnia", "design": {"dopant": "Zr", "codopant": "Ac", "share": 50}, "added_cations_1e14_per_cm2": {"Ac": 3.63, "Zr": 3.63}, "method": "Learned potentials made this structure. NEP89 quenched the two films, and PET-MAD relaxed them, and then, with every mass set to 25 u, melted the middle of the stack at 5000 K, held it at 3200 K for 4.5 ps, cooled it to 1400 K in 9 ps and then to 100 K, and relaxed it. r²SCAN at 500 eV (PAW, Γ point, dipole correction) then relaxed it for up to 12 steps, towards 0.12 eV/Å. Atoms tagged 0 stayed where the potentials put them, and those tagged 2 moved as one body. The undoped stacks' and crystalline oxides' values were calculated beforehand in the DFT code, with the same PAW files. A threshold shift is the vacuum step of a blank, which is the same stack with a layer of HfO₂, less this stack's.", "check_against_measurements": "This method missed its check: for six elements, differences between mean shifts were 0.32 V off, where 0.25 was allowed and predicting no change gives 0.44. That supports a large change's direction, and not its size. The other quantities are unchecked. No measured shift was compared for Ac. No measured shift was compared for Zr.", "limits": "There is no silicon channel, gate metal or fixed charge, and the layer was put at the interface by hand. The potentials have no explicit long-range electrostatics. PET-MAD's energies favour large dipoles more than r²SCAN's do, so it probably exaggerates differences between layers. The slab's free faces can set its gap. The melt's height is fixed by an assumed volume for each oxide, which the added thickness mostly repeats.", "note": "This is one small glass. Its step scatters from glass to glass by 0.6 to 1.2 V, depending on the layer, so only the mean of many is a prediction. A state's shares are as the DFT code divides it among the atoms, and another division would give other shares.", "zero_of_the_shifts": "The blank only adds HfO₂ to HfO₂, which should shift nothing, yet its vacuum step lies 0.26 ± 0.05 V from that of the stack with no layer, for an unknown cause. So the zero of these shifts is unsure by about that much, and those from the blank were mostly more negative than the measured ones.", "threshold_shift_of_all_cells_V": {"mean": -0.488, "standard_error": 0.071, "cells": 126, "mean_from_the_stack_with_no_layer": -0.225}, "r2SCAN": {"vacuum_step_hafnia_less_silica_eV": -2.305, "slab_gap_eV": 3.753, "highest_filled_state_shares": {"O": 0.94, "Si": 0.03, "Hf": 0.0, "Ac": 0.02, "Zr": 0.0}, "lowest_empty_state_shares": {"O": 0.39, "Si": 0.0, "Hf": 0.61, "Ac": 0.0, "Zr": 0.0}, "threshold_shift_V": 0.603, "largest_force_left_eV_per_angstrom": 0.391, "dopants": {"Ac": {"effective_coordination_number": 5.73, "oxygen_bond_angstrom": 2.555, "share_of_its_oxygens_on_Si": 0.36, "share_of_its_oxygens_on_Hf": 0.59}, "Zr": {"effective_coordination_number": 5.44, "oxygen_bond_angstrom": 2.097, "share_of_its_oxygens_on_Si": 0.44, "share_of_its_oxygens_on_Hf": 0.44}}, "Si_O_Si_bridges": 42, "oxygens_on_one_Si": 12, "O_O_bonds": 0}, "structure_from_the_learned_potentials": {"cell_angstrom": [10.5, 10.5, 29.0], "elements": "O O O O O Si Si Si Si O Si Si O O O O O O O O Si Si O O Si Si O O O O Si O O Si Si O O Si O O Si Si Si Si O Si O O O O O O Si Si O O O Si O O O O O Si O O O O O Si O O Hf O Hf Hf Hf Hf O O O O O O O O O O O Hf O O O O O O O O O O O O O O Hf Hf Hf O O O O O Hf Hf Hf O O O O O Hf Hf Hf Hf Hf Hf O Hf O Hf Hf O O O O O Hf Hf O O Hf O O O Ac O O Ac Zr Zr Ac O O O O Zr O O O O O O O Ac Zr O", "tags": "0110100111100100111001010110001111000011111110111000011100000000001110012211112111212112212221211212122112122121212112121221222211221111212221121111111111111111111111", "positions_angstrom": [[1.5, 6.109, 8.395], [0.584, 7.199, 14.01], [9.743, 8.855, 11.842], [9.453, 1.032, 5.068], [1.701, 7.76, 11.77], [4.208, 8.184, 6.073], [9.647, 2.476, 5.863], [8.483, 6.216, 10.92], [0.666, 8.775, 11.065], [3.882, 9.699, 10.732], [6.885, 4.021, 9.241], [3.072, 6.487, 8.262], [7.533, 4.379, 7.765], [0.616, 8.414, 9.49], [8.498, 3.562, 5.45], [2.8, 2.696, 7.387], [2.01, 1.529, 9.556], [2.722, 5.779, 13.441], [5.254, 5.501, 11.895], [9.347, 2.106, 7.426], [7.524, 4.675, 6.178], [2.02, 7.292, 13.304], [7.769, 8.031, 7.507], [5.627, 0.96, 10.873], [6.704, 9.218, 7.537], [0.203, 7.015, 8.756], [7.693, 7.681, 11.066], [3.265, 4.152, 5.303], [8.193, 6.123, 5.794], [9.105, 8.671, 5.267], [2.22, 4.324, 12.742], [7.297, 1.414, 14.62], [9.84, 0.655, 9.4], [6.801, 10.386, 14.325], [9.963, 10.041, 5.58], [0.976, 9.902, 5.06], [5.645, 8.907, 6.352], [2.952, 1.328, 8.252], [7.908, 10.484, 10.766], [3.04, 4.255, 11.318], [4.343, 5.09, 10.641], [8.152, 9.136, 11.662], [0.618, 1.096, 10.283], [7.191, 1.47, 10.845], [9.725, 6.339, 9.855], [2.338, 2.895, 5.831], [8.808, 5.604, 12.382], [3.719, 6.337, 9.769], [5.281, 4.14, 9.618], [3.351, 7.867, 7.426], [0.69, 3.065, 5.699], [9.98, 10.101, 7.202], [4.397, 5.188, 5.941], [4.966, 10.335, 9.772], [5.937, 9.27, 8.999], [2.313, 6.91, 16.558], [5.934, 4.643, 5.738], [2.359, 10.478, 5.675], [3.961, 5.355, 7.51], [3.424, 9.337, 5.253], [2.252, 0.192, 7.308], [2.692, 1.472, 5.081], [4.458, 0.77, 8.516], [8.807, 7.499, 6.4], [10.143, 7.243, 7.263], [4.354, 6.725, 5.326], [1.179, 10.324, 11.21], [7.548, 5.093, 10.237], [7.344, 2.456, 9.542], [9.003, 0.622, 7.983], [7.481, 0.161, 7.554], [0.154, 2.194, 11.333], [4.014, 4.986, 23.511], [5.164, 3.235, 23.936], [8.174, 8.667, 19.861], [2.911, 5.041, 16.194], [0.661, 6.821, 17.985], [0.308, 10.118, 18.561], [10.414, 3.244, 23.94], [1.688, 4.916, 18.11], [10.245, 1.677, 14.313], [1.231, 1.476, 18.526], [2.722, 3.242, 23.887], [7.928, 6.532, 14.692], [5.485, 4.986, 22.122], [6.774, 3.208, 20.252], [10.005, 8.171, 19.091], [5.484, 8.488, 22.119], [10.411, 10.243, 23.935], [1.541, 2.314, 15.339], [7.969, 10.242, 23.885], [8.011, 8.492, 21.928], [5.485, 1.489, 22.117], [3.8, 10.47, 19.072], [2.719, 10.239, 23.882], [8.74, 3.948, 14.444], [2.913, 3.001, 16.674], [2.763, 1.494, 21.927], [6.968, 4.96, 18.11], [2.762, 8.493, 21.923], [0.576, 4.421, 12.813], [5.161, 10.238, 23.932], [5.159, 6.736, 23.934], [9.907, 10.335, 16.825], [5.836, 6.694, 18.268], [1.35, 10.244, 22.409], [2.784, 1.468, 19.814], [8.012, 4.99, 21.93], [10.41, 6.74, 23.936], [6.811, 10.216, 20.27], [7.968, 6.745, 23.885], [9.834, 5.321, 18.872], [6.603, 3.238, 22.41], [7.793, 1.468, 19.734], [1.353, 3.245, 22.411], [4.596, 7.804, 19.287], [7.116, 6.69, 20.215], [8.014, 1.494, 21.929], [9.235, 0.011, 19.724], [7.971, 3.242, 23.887], [2.944, 4.868, 19.744], [4.012, 8.487, 23.508], [9.262, 8.491, 23.513], [8.09, 4.811, 19.767], [6.599, 6.738, 22.411], [9.265, 4.99, 23.514], [2.718, 6.743, 23.878], [4.017, 1.488, 23.511], [1.948, 6.75, 20.054], [0.285, 3.399, 18.519], [6.6, 10.239, 22.41], [0.234, 8.493, 22.123], [4.234, 5.319, 18.18], [5.788, 7.422, 16.404], [1.108, 4.559, 15.391], [1.546, 3.385, 20.258], [9.266, 1.493, 23.514], [2.967, 8.683, 19.821], [0.235, 1.497, 22.124], [2.763, 4.988, 21.925], [1.348, 6.742, 22.407], [7.551, 1.676, 17.702], [9.235, 2.969, 19.677], [0.234, 4.992, 22.121], [5.372, 3.123, 17.457], [3.986, 3.053, 19.506], [2.576, 2.947, 13.601], [6.462, 4.843, 13.713], [8.851, 1.31, 16.034], [7.916, 7.83, 16.161], [3.569, 9.046, 16.136], [10.27, 2.642, 16.737], [7.626, 9.708, 15.583], [2.43, 0.544, 15.177], [2.99, 8.441, 13.905], [9.913, 5.67, 14.483], [1.554, 10.209, 20.366], [4.806, 4.588, 15.534], [7.708, 2.365, 12.091], [1.795, 8.751, 18.125], [9.8, 6.87, 16.482], [7.395, 9.547, 13.044], [7.449, 8.092, 18.128], [3.376, 0.265, 12.756], [9.557, 2.913, 12.862], [5.198, 10.262, 14.382]]}, "structure_after_r2SCAN": {"cell_angstrom": [10.5, 10.5, 29.0], "elements": "O O O O O Si Si Si Si O Si Si O O O O O O O O Si Si O O Si Si O O O O Si O O Si Si O O Si O O Si Si Si Si O Si O O O O O O Si Si O O O Si O O O O O Si O O O O O Si O O Hf O Hf Hf Hf Hf O O O O O O O O O O O Hf O O O O O O O O O O O O O O Hf Hf Hf O O O O O Hf Hf Hf O O O O O Hf Hf Hf Hf Hf Hf O Hf O Hf Hf O O O O O Hf Hf O O Hf O O O Ac O O Ac Zr Zr Ac O O O O Zr O O O O O O O Ac Zr O", "tags": "0110100111100100111001010110001111000011111110111000011100000000001110012211112111212112212221211212122112122121212112121221222211221111212221121111111111111111111111", "positions_angstrom": [[1.5, 6.109, 8.395], [0.892, 7.24, 14.013], [9.774, 8.787, 11.775], [9.453, 1.032, 5.068], [1.8, 7.774, 11.721], [4.208, 8.184, 6.073], [9.647, 2.476, 5.863], [8.522, 6.089, 10.857], [0.724, 8.777, 11.042], [3.807, 9.597, 10.586], [6.876, 3.94, 9.203], [3.072, 6.487, 8.262], [7.533, 4.379, 7.765], [0.638, 8.411, 9.471], [8.498, 3.562, 5.45], [2.8, 2.696, 7.387], [2.026, 1.525, 9.566], [2.866, 5.676, 13.403], [5.287, 5.593, 11.823], [9.347, 2.106, 7.426], [7.524, 4.675, 6.178], [2.264, 7.27, 13.215], [7.769, 8.031, 7.507], [5.634, 0.812, 10.85], [6.704, 9.218, 7.537], [0.216, 7.019, 8.741], [7.705, 7.532, 11.119], [3.265, 4.152, 5.303], [8.193, 6.123, 5.794], [9.105, 8.671, 5.267], [2.298, 4.281, 12.591], [7.48, 1.498, 14.459], [9.844, 0.691, 9.402], [6.922, 10.482, 14.169], [9.963, 10.041, 5.58], [0.976, 9.902, 5.06], [5.645, 8.907, 6.352], [2.952, 1.328, 8.252], [7.886, 10.298, 10.563], [3.077, 4.276, 11.172], [4.406, 5.127, 10.582], [8.186, 9.04, 11.564], [0.617, 1.14, 10.293], [7.203, 1.31, 10.716], [9.73, 6.31, 9.799], [2.338, 2.895, 5.831], [8.9, 5.427, 12.28], [3.755, 6.38, 9.742], [5.293, 4.14, 9.564], [3.351, 7.867, 7.426], [0.69, 3.065, 5.699], [9.98, 10.101, 7.202], [4.397, 5.188, 5.941], [4.93, 10.256, 9.709], [5.917, 9.208, 8.966], [2.756, 6.754, 16.348], [5.934, 4.643, 5.738], [2.359, 10.478, 5.675], [3.961, 5.355, 7.51], [3.424, 9.337, 5.253], [2.252, 0.192, 7.308], [2.692, 1.472, 5.081], [4.458, 0.77, 8.516], [8.807, 7.499, 6.4], [10.143, 7.243, 7.263], [4.354, 6.725, 5.326], [1.155, 10.346, 11.212], [7.606, 4.939, 10.218], [7.262, 2.341, 9.437], [9.003, 0.622, 7.983], [7.481, 0.161, 7.554], [0.165, 2.287, 11.293], [4.548, 4.864, 23.191], [5.698, 3.113, 23.615], [8.637, 8.566, 19.55], [3.117, 4.912, 15.724], [1.17, 6.674, 17.788], [0.712, 10.007, 18.174], [10.947, 3.123, 23.619], [2.209, 4.772, 17.836], [10.289, 1.746, 14.116], [1.699, 1.309, 18.189], [3.255, 3.121, 23.566], [8.57, 6.985, 14.428], [6.018, 4.865, 21.802], [7.251, 3.119, 19.966], [10.466, 8.079, 18.846], [6.017, 8.366, 21.799], [10.944, 10.122, 23.614], [1.679, 2.168, 15.13], [8.502, 10.12, 23.565], [8.544, 8.37, 21.608], [6.018, 1.368, 21.796], [4.222, 10.357, 18.665], [3.253, 10.118, 23.562], [8.804, 4.12, 14.407], [3.179, 2.912, 16.298], [3.297, 1.373, 21.607], [7.503, 4.872, 17.751], [3.295, 8.372, 21.602], [0.684, 4.485, 12.712], [5.695, 10.117, 23.612], [5.692, 6.615, 23.614], [10.074, 9.909, 16.496], [6.351, 6.608, 17.823], [1.883, 10.123, 22.089], [3.239, 1.327, 19.476], [8.546, 4.869, 21.61], [10.943, 6.619, 23.615], [7.288, 10.109, 19.986], [8.501, 6.623, 23.565], [10.358, 5.178, 18.636], [7.136, 3.117, 22.09], [8.23, 1.38, 19.418], [1.886, 3.123, 22.091], [5.008, 7.813, 18.657], [7.598, 6.595, 19.892], [8.547, 1.372, 21.608], [9.683, -0.069, 19.349], [8.505, 3.12, 23.566], [3.477, 4.704, 19.411], [4.545, 8.366, 23.188], [9.796, 8.37, 23.193], [8.551, 4.702, 19.416], [7.132, 6.617, 22.09], [9.799, 4.869, 23.194], [3.251, 6.622, 23.558], [4.551, 1.366, 23.19], [2.448, 6.637, 19.764], [0.766, 3.271, 18.217], [7.134, 10.118, 22.089], [0.767, 8.372, 21.803], [4.837, 5.202, 18.049], [6.334, 7.249, 15.963], [1.185, 4.424, 15.304], [2.019, 3.212, 19.951], [9.799, 1.372, 23.194], [3.428, 8.56, 19.481], [0.769, 1.376, 21.803], [3.296, 4.867, 21.605], [1.881, 6.621, 22.086], [7.883, 1.57, 17.445], [9.688, 2.85, 19.338], [0.767, 4.871, 21.801], [5.78, 3.075, 16.994], [4.434, 2.872, 19.112], [2.652, 2.9, 13.421], [6.612, 5.648, 13.719], [9.05, 1.143, 15.762], [8.716, 8.118, 15.984], [3.991, 8.959, 15.963], [10.564, 2.294, 16.602], [7.751, 9.83, 15.423], [2.477, 0.382, 14.987], [3.401, 8.298, 13.708], [10.182, 5.659, 14.37], [2.023, 10.078, 20.048], [5.065, 4.605, 15.247], [7.824, 2.144, 11.932], [2.205, 8.647, 17.827], [10.252, 6.762, 16.364], [7.432, 9.557, 12.917], [7.857, 8.095, 17.817], [3.454, 0.218, 12.594], [9.46, 3.055, 12.734], [5.332, 10.404, 14.276]]}, "run_times": ["melt and quench of 2 cells with the learned potential PET-MAD, 64 runs (166 atoms): 3,029 to 5,940 s each on 4 vCPUs (AMD EPYC, Intel Xeon).", "r²SCAN relaxation, 128 runs (166 atoms): 300 to 3,095 s each on 16 vCPUs (AMD EPYC, Intel Xeon).", "HSE06 single point, 4 runs (166 atoms): 790 to 1,558 s each on 16 vCPUs (AMD EPYC, Intel Xeon)."]}